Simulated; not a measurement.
{"formula": "ThCl4", "space_group": "I4_1/amd", "property": "point defect", "of": {"defect": "interstitial Th"}, "method": {"name": "DD-RSH-CAM supercell at one k-point, with the atoms held where r²SCAN+rVV10 left them after a search in PBEsol, and corrected for its size", "program": "VASP 6.6.1, with our DFT code for the band gap and the permittivities, and pydefect 0.10.1 for the correction"}, "notes": ["Charges from +4 to −2 were calculated, in a supercell of 50 atoms whose images lie 11.3 Å apart. There, at one mean-value k-point, away from Γ, VASP relaxed 26 defect structures with PBEsol, and then, with r²SCAN+rVV10, the best at each charge that the defect held. A relaxation stops, often at its first step in the second functional, once it is predicted to gain under 4 meV more in the first or 8 meV in the second, and that gain is counted. One that runs out of steps may have up to 50 meV left. The size correction (after Kumagai and Oba) uses a static permittivity of 6.5 to 11.2 by axis.", "Each charge's spin was chosen at a k-point that splits degenerate levels, and in PBEsol unless another came close there, so a higher one may be the true one. Only the nearest neighbours are listed, so longer bonds may be left out.", "The remaining notes are on the crystal's structure and ground state.", "A real form can lie above another if it is made at high pressure or temperature. DFT can also misrank two forms, as r²SCAN puts rutile above anatase, and hcp Co above bcc.", "The gap of a halide in r²SCAN+rVV10 is typically 25 to 35% too narrow, by our tests.", "With spin–orbit coupling a gap in r²SCAN+rVV10 is usually too narrow, so it needn't be nearer the real one than the gap without."], "caution": "Some of these results are doubtful; see the notes after them.", "values": {"host_band_gap_eV": 6.77, "stable_charges": [4, 3, 2, 1, -1, -2], "further_charges_may_be_stable": true, "transition_levels": [{"charges": "+4/+3", "above_valence_band_eV": 3.26, "below_conduction_band_eV": 3.51}, {"charges": "+3/+2", "above_valence_band_eV": 3.75, "below_conduction_band_eV": 3.02}, {"charges": "+2/+1", "above_valence_band_eV": 5.16, "below_conduction_band_eV": 1.61}, {"charges": "+1/-1", "above_valence_band_eV": 5.43, "below_conduction_band_eV": 1.34}, {"charges": "-1/-2", "above_valence_band_eV": 6.21, "below_conduction_band_eV": 0.56}]}, "structure": {"origin_choice": 2, "cell": {"a": 8.508, "c": 7.46}, "sites": [["Th", "4a", 0, 0.75, 0.125], ["Cl", "16h", 0, 0.0629, 0.2024]], "relaxed_in": "r²SCAN+rVV10", "starting_structure": "a measured one from the Crystallography Open Database"}, "ground_state": {"method": "r²SCAN+rVV10", "program": "our DFT code", "energy_above_hull_meV_per_atom": 14, "magnetic_order": "none"}, "notes_on_the_results": {"notes": ["From another starting structure this defect rearranged the whole cell, so a lower form exists, its energies are upper limits, and its levels may be wrong.", "VASP then ran DD-RSH-CAM on seven of the defect's structures and on the perfect cell, with the atoms held. Those are the states that were stable in r²SCAN or might become so, with any other spin that lay lowest in PBEsol but that neither of the two could hold, and the hybrid hasn't tested any other charge. The valence-band top is the perfect cell's highest level, moved by r²SCAN's step from its k-point to the true top, and the gap of 6.8 eV is DD-RSH-CAM's by our DFT code. These values leave out spin–orbit coupling, which narrows the ground state's gap by 0.13 eV. DD-RSH-CAM's share of exact exchange falls from 100% at short range to 28% at long range, which is the inverse of the crystal's electronic permittivity, and is half way between at 0.4 Å. Where a band edge is made of f levels, DD-RSH-CAM's gap can be far too wide. In our tests of CeO₂ and ThO₂, whose f shells are empty, it is 5.0 and 7.3 eV, where HSE06 gives 3.6 and 6.1.", "As the Fermi level rises through the gap, the defect's charge goes from +4 to +3, then +2, then +1, then −1, then −2. (+4/+3) lies 3.26 eV above the valence-band top and 3.51 eV below the conduction-band bottom. (+3/+2) lies 3.75 eV above the valence-band top and 3.02 eV below the conduction-band bottom. (+2/+1) lies 5.16 eV above the valence-band top and 1.61 eV below the conduction-band bottom. (+1/−1) lies 5.43 eV above the valence-band top and 1.34 eV below the conduction-band bottom. It takes more than one electron at once, but there the charge 0 lies 0.01 eV higher, so near that a negative U isn't shown. (−1/−2) lies 6.21 eV above the valence-band top and 0.56 eV below the conduction-band bottom.", "Counting from the valence-band top, the study from r²SCAN+rVV10's energies, in HSE06's gap of 5.3 eV, has (+4/+3) at 2.47 eV; (+3/+2) at 2.97 eV; (+2/+1) at 3.82 eV; (+1/0) at 4.30 eV; (0/−1) at 4.63 eV; (−1/−2) at 4.93 eV. That puts (+4/+3) 2.85 eV, (+3/+2) 2.34 eV, (+2/+1) 1.50 eV, (+1/0) 1.02 eV, (0/−1) 0.69 eV and (−1/−2) 0.38 eV below HSE06's conduction-band bottom.", "At a charge of +4, it has 8 Cl at 2.69 to 3.10 Å, and one Cl atom has moved 1.0 Å away from it. At a charge of +3, with one unpaired electron and 86% of the atoms' spin on two Th, it has 8 Cl at 2.73 to 2.94 Å, and 2 Cl atoms have moved 0.8 to 1.0 Å towards it. At a charge of +2, it has 8 Cl at 2.79 to 2.96 Å, and 2 Cl atoms have moved 0.8 to 1.0 Å towards it. At a charge of +1, with one unpaired electron and 95% of the atoms' spin on four Th, it has 8 Cl at 2.82 to 2.98 Å, and 2 Cl atoms have moved 0.8 to 0.9 Å towards it. At a charge of −1, with one unpaired electron and 78% of the atoms' spin on three Th, it has 6 Cl at 2.83 to 2.91 Å, and 2 Cl atoms have moved 0.8 Å away from it.", "At a charge of +4 and −2 at least one starting structure didn't settle, or rearranged the whole cell, and is left out. Where Th has a partly filled d or f shell, its levels are less sure, since its structures and spins come from semilocal functionals, and a hybrid too can misplace such a shell. Much of the conduction-band bottom lies on Th, whose 5f levels r²SCAN+rVV10 misplaces, so the defect's levels are less sure than usual.", "In r²SCAN another spin lay about as low at a charge of 0. The hybrid may not have been run with that spin, so such a charge may be more stable than it seems here.", "In the study in r²SCAN, the last electron at a charge of −2 is bound hardly more deeply, if at all, than one that traps itself in the perfect crystal, which gains 0.61 eV with its self-interaction avoided. So it may belong or pass to the host, and that charge may not be stable.", "The remaining notes are on the crystal's structure and ground state.", "The crystal lies 14 meV per atom above another structure of this formula, one from the Materials Project in space group I4_1/a."], "on_the_method": {"known_error": "This sort of defect wasn't checked systematically, but donors' levels deeper than 0.1 eV were 0.4 eV from measured ones on average, and anion vacancies' 0.2 eV."}}, "run_times": {"this_property": ["Our DFT code, r²SCAN DFPT permittivity and Born charges with their ground state (10 atoms, 32 k-points, further k-points of its own for the field's response): 18 s on 4 vCPUs (AMD EPYC).", "Our DFT code, RPA@r²SCAN dielectric matrix at one q-point with its ground state (10 atoms, 3 k-points, 1,126 empty bands, 150 eV screening cutoff): 14 s on 16 vCPUs (AMD EPYC).", "Our DFT code, DD-RSH-CAM single point (10 atoms, 3×3×3 k-mesh): 17 s on 16 vCPUs (AMD EPYC).", "Our DFT code, DD-RSH-CAM's screened stand-in single point with band energies, 2 runs (10 atoms, 3×3×3 k-mesh): 22 s (bands at 1 k-point) and 59 s (bands at 2 k-points) on 16 vCPUs.", "Our DFT code, r²SCAN single point, 2 runs (10 atoms): 5 s (32 k-points) and 11 s (144 k-points) on 4 vCPUs (AMD EPYC).", "Our DFT code, r²SCAN single point with band energies, 3 runs (10 atoms, 32 k-points): from 6 s (bands at 17 k-points) to 11 s (bands at 18 k-points) on 4 vCPUs (AMD EPYC), summing to 25 s.", "Our DFT code, HSE06 single point with band energies, 2 runs (10 atoms, 3×3×3 k-mesh): 25 s (bands at 1 k-point) and 33 s (bands at 2 k-points) on 16 vCPUs (AMD EPYC).", "Our DFT code, r²SCAN single point with band energies (10 atoms, 4×4×4 k-mesh, bands at 4 k-points): 8 s on 4 vCPUs (AMD EPYC).", "Our DFT code, r²SCAN DFPT Γ-point phonons, permittivity and Born charges with their ground state (10 atoms, 32 k-points, further k-points of its own for the field's response): 18 s on 16 vCPUs (AMD EPYC).", "pydefect, finite-size charge corrections, 32 runs: 2 to 4 s each on 4 vCPUs, summing to 76 s.", "Its runs, timed or not, include those on the perfect crystal, and the semilocal search for the defect's structures."]}}